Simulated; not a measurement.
{"formula": "ThMn4Al8", "space_group": "I4/mmm", "property": "magnetocrystalline anisotropy and orbital moments", "method": {"name": "r²SCAN with spin–orbit coupling, in the projected form, by second variation, summed by tetrahedra, without the spins' canting", "program": "dft", "known_error": "On 20 ferromagnetic metals in our tests, given their measured structures and orders, it had the measured easy direction for 16 and the anisotropy constant within a factor of two for 10, but another order can reverse its sign. r²SCAN has no unique form for spins that can tilt. On 60 random magnets with small cells, in the DFT code but with smearing, older PAW data and coarser k-meshes, the spin–orbit part in its multicollinear form, which we trust less, differed from the projected form's by a median of 21%, and had the other sign for 6."}, "notes": ["With so heavy an element, second variation can be a third off a self-consistent result.", "The anisotropy is for 0 K, and includes the dipolar energy. We haven't tested the orbital moments against measurements.", "The remaining notes are on the crystal's structure and ground state.", "A non-collinear magnetic order, of which none was calculated, may be lower.", "r²SCAN can give a metal moments that are too large, or that the real one lacks, and can choose the wrong order."], "values": {"anisotropy_constant_MJ_per_m3": -3.16, "anisotropy_energy_meV_per_magnetic_atom": -1.0, "easy_plane_at_right_angles_to": "c", "direction_is_clear_of_the_k_point_error": true, "orbital_moments_μB": {"spins along c": {"Mn": 0.027}, "spins along a": {"Mn": 0.013}}}, "structure": {"cell": {"a": 9, "c": 5.128}, "sites": [["Th", "2a", 0, 0, 0], ["Mn", "8f", 0.25, 0.25, 0.25], ["Al", "8i", 0.3463, 0, 0], ["Al", "8j", 0.2747, 0.5, 0]], "relaxed_in": "r²SCAN", "starting_structure": "a calculated one from the Materials Project"}, "ground_state": {"method": "r²SCAN", "program": "dft", "energy_above_hull_meV_per_atom": 0, "magnetic_order": "antiferromagnetic"}, "notes_on_the_results": {"notes": ["In the calculated order, spins are opposed in all of the Mn–Mn pairs at 2.56 Å. The real crystal's pattern can be another.", "Spin–orbit coupling is added to the collinear state by second variation. In r²SCAN the spin moments within atomic spheres are Mn ±2.94 μB.", "The spins lie in the plane at right angles to c. Along c they cost 1.02 meV per magnetic atom more, so K = −3.16 MJ/m³, to within about 0.22 from the k-points and how they are summed.", "In meV per magnetic atom, the energy along a less that along c is made of −0.82 from spin–orbit coupling in second variation with smearing, −0.14 from removing the smearing and −0.07 from the dipolar fields between the atoms (without a sample's shape). Half the change in each element's spin–orbit energy is Th −0.66, Mn −0.03, Al +0.00. That splits what two elements cause together equally between them, and would add up to the first part if second order were exact.", "Orbital moments are means over a site's atoms, projected on orthogonalised (Löwdin) atomic orbitals, in second variation, and positive where parallel to the atom's spin.", "The dipolar part is summed over the spin density of the run without spin–orbit coupling. It leaves out each atom's field on itself, taking an atom to be all the points that lie nearest to it. With touching spheres as the atoms, it would be −0.06 meV per magnetic atom, in place of −0.07.", "In its projected form, r²SCAN sees the spin density only along the direction that is being tested, so a tilt of the spins away from that direction has no exchange field. Symmetry lets the spins cant when they lie along some of these directions. The projected form leaves out the energy of that canting, which can exceed the whole anisotropy, and reverse its sign.", "The finest k-mesh has 2,916 points. The directions' energies are summed on it by tetrahedra, which have no smearing but converge more slowly with the k-mesh. The density, the spin and orbital moments and the elements' shares have a Gaussian smearing of 0.1 eV. The PAW data and the cutoff, of 528 eV, are the defaults of the DFT code."]}, "run_times": {"this_property": ["r²SCAN single point (26 atoms, 108 k-points, spin-polarised): 22 s on 8 vCPUs (Intel Xeon).", "NumPy and SciPy, dipolar sum over the spin density: 15 s on 8 vCPUs (Intel Xeon).", "r²SCAN single point with force-theorem magnetic anisotropy, continued from the converged state, 2 runs (26 atoms, 108 k-points, spin-polarised): 4.4 min (864-point k-mesh for the non-self-consistent bands) and 8.9 min (2,916-point k-mesh for the non-self-consistent bands) on 8 vCPUs (Intel Xeon).", "Together these used 1.9 vCPU-hours."]}}